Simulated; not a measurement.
{"formula": "Hf4FeRh3", "space_group": "P4/mmm", "property": "altermagnetism and spin splitting", "method": {"name": "r²SCAN", "program": "dft", "known_error": "Its classing of a given order agreed with a second analysis for all 137 antiferromagnets in our tests, so it is as sure as the calculated order and structure."}, "notes": ["The values leave out spin–orbit coupling.", "The remaining notes are on the crystal's structure and ground state.", "r²SCAN puts the magnetic metals Cr, Fe and Co too low in energy beside many of their compounds, so one that has been made can seem unstable, most of all where that element is among its competing phases.", "r²SCAN can give a metal moments that are too large, or that the real one lacks, and can choose the wrong order."], "structure": {"cell": {"a": 3.231, "c": 12.964}, "sites": [["Hf", "2g", 0, 0, 0.1187], ["Hf", "2g", 0, 0, 0.3733], ["Fe", "1c", 0.5, 0.5, 0], ["Rh", "1d", 0.5, 0.5, 0.5], ["Rh", "2h", 0.5, 0.5, 0.2522]], "relaxed_in": "r²SCAN", "starting_structure": "a calculated one from the Alexandria database"}, "values": {"is_altermagnet": false, "largest_spin_moment_within_a_sphere_μB": 1.77}, "ground_state": {"method": "r²SCAN", "program": "dft", "energy_above_hull_meV_per_atom": 43, "magnetic_order": "antiferromagnetic"}, "notes_on_the_results": {"notes": ["In the calculated order, spins are parallel out to 12.92 Å, and opposed in all of the Fe–Fe pairs at 12.96 Å and in none at 13.32 Å. The real crystal's pattern can be another.", "It isn't an altermagnet, since a translation takes one spin's atoms to the other's, which makes the two spins' bands the same at every k-point. None of the orders that were searched is one."]}}